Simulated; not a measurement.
{"formula": "SiC", "space_group": "F-43m", "property": "core-level binding energy in X-ray photoemission", "of": {"line": "C 1s"}, "method": {"name": "HSE06 without the valence electrons' spin–orbit coupling, with a core electron taken out of one atom in a supercell of 54 atoms, and the valence electrons relaxed (ΔSCF)", "program": "dft", "known_error": "In our tests without moments, this calculation in HSE06 missed 25 measured lines of B to Ti by 0.45 eV on average, mostly on the low side."}, "notes": ["The hole leaves the supercell charged. The DFT code adds 0.39 eV for its periodic images, with the electrons' permittivity of 6.5 that it gives in r²SCAN.", "Counted from the valence band's top, an energy tells as much of that top as of the atom's charge, and a spectrum that is counted from the Fermi level would lie higher.", "The energies are the calculation's own, with no measured line to set their scale. In the supercell, the DFT code's search for a lower state of the electrons was off. Satellites, vibrations and surfaces are left out.", "The remaining notes are on the crystal's structure and ground state.", "The gap in r²SCAN is typically 20 to 30% too narrow, by our tests."], "caution": "The crystal's structure or ground state is in some doubt; see the notes after the results.", "structure": {"cell": {"a": 4.356}, "sites": [["Si", "4a", 0, 0, 0], ["C", "4c", 0.25, 0.25, 0.25]], "relaxed_in": "r²SCAN", "starting_structure": "a measured one from the Crystallography Open Database"}, "values": {"binding_energy_from_the_valence_band_top_eV": 280.8, "counted_from": "the valence band's top"}, "measured": ["The measured binding energy of the core level of its C atoms is 281.3 eV, for the 1s line, counted from the valence band's top, by x-ray and ultraviolet photoemission, on an epitaxial film (King et al., Journal of Electronic Materials, 1999)."], "ground_state": {"method": "r²SCAN", "program": "dft", "energy_above_hull_meV_per_atom": 0, "magnetic_order": "none"}, "notes_on_the_results": {"notes": ["The same calculation in plain r²SCAN gives 281.55 eV. Part of that difference is the core's own, and alike in all of the element's crystals.", "The remaining notes are on the crystal's structure and ground state.", "One structure of this formula that might lie lower, SiC (space group R3m, with 98 atoms in its primitive cell), went uncalculated, so the energy above the hull may be too low."]}, "run_times": {"this_property": ["HSE06 single point (2 atoms, 432 k-points): 5 s on 16 vCPUs (AMD EPYC).", "r²SCAN DFPT permittivity and Born charges with their ground state (2 atoms, 10×10×10 k-mesh, 10×10×10 k-mesh for the density and further k-points of its own for the field's response): 6 s on 4 vCPUs (AMD EPYC).", "pydefect, image-charge correction: 2 s on 4 vCPUs (AMD EPYC).", "HSE06 ΔSCF core-level binding energy from a ground state and a spin-polarised core-hole run (54 atoms, 16 k-points): 2.0 min on 16 vCPUs (AMD EPYC).", "r²SCAN single point (2 atoms, 432 k-points): 3 s on 4 vCPUs (AMD EPYC).", "r²SCAN ΔSCF core-level binding energy from a ground state and a spin-polarised core-hole run (54 atoms, 16 k-points): 16 s on 16 vCPUs (AMD EPYC).", "Together these used 38 vCPU-minutes."]}}